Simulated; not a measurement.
{"formula": "K2CeSnTe4", "space_group": "P2/m", "property": "relaxed structure and formation energy", "method": {"name": "r²SCAN+rVV10", "program": "dft", "known_error": "On compounds with a large volume per atom in our tests, it missed measured formation enthalpies by 0.06 eV per atom and volumes by 1.7% on average. Its competing phases and elements may have used any of our builds. Put on one zero, their energies agreed within 0.13 meV per atom in nine of ten, but about one magnetic run in fifty ended in another state."}, "notes": ["A learned potential took the relaxation's first steps, and DFT finished it. No distortion of lower symmetry was looked for, except any that an order of spins or orbitals brings, so the crystal may be unstable against one.", "The values with spin–orbit coupling rest on a further run, with no atom moved and the spins started along c. All the others leave it out.", "The hull is built from a list of measured and predicted phases of these elements, in the same method. Most of those were relaxed by a learned potential and then loosely by DFT, which in a few left the potential's cell as it was.", "The states at the Fermi level are averaged over about 0.1 eV.", "A label such as K1 counts that element's sites, in the structure's order.", "The formation energy is relative to bcc K, fcc Ce, grey Sn and trigonal Te.", "Our list of phases has no other structure of this formula, so none was compared.", "r²SCAN leaves the 4f electron of trivalent Ce at the Fermi level, which can make an insulator a metal. A partly filled 4f shell has several states in r²SCAN, and a calculation can end in one that is up to 0.1 eV per atom above the lowest.", "r²SCAN+rVV10 can give a metal moments that are too large, or that the real one lacks, and can choose the wrong order.", "The moment on Ce is the spin alone, without the orbital moment, which opposes the spin and is usually larger."], "caution": "Some of these results are doubtful; see the notes after them.", "values": {"formation_energy_eV_per_atom": -1.133, "energy_above_hull_meV_per_atom": 50, "cohesive_energy_eV_per_atom": 3.59, "band_gap_eV": 0.0, "states_at_fermi_level_per_eV_per_atom": 1.12, "unenhanced_sommerfeld_coefficient_mJ_per_K2_per_mol_of_atoms": 2.64, "density_g_per_cm3": 4.85, "volume_Å3_per_atom": 36.29, "magnetic_order": "ferromagnetic", "kind_of_order_is_decided_in_this_method": true, "net_moment_μB_per_formula_unit": 0.92, "formation_energy_with_spin_orbit_eV_per_atom": -1.125, "band_gap_with_spin_orbit_eV": 0.0, "states_at_fermi_level_with_spin_orbit_per_eV_per_atom": 0.6, "dimensions_of_bonding": 3, "is_polar": false, "nearest_neighbours_Å": {"Sn–Te": 3.12, "Ce–Te": 3.16, "K–Te": 3.49}, "neighbours": {"K1": "6 Te at 3.53 Å [KTe₆ octahedron, angles 79 to 101°]", "K2": "6 Te (4 at 3.49 and 2 at 3.50 Å) [KTe₆ octahedron, angles 80 to 100°]", "Ce": "6 Te at 3.16 Å [CeTe₆ octahedron, angles 86 to 94°]", "Sn": "6 Te at 3.12 Å [SnTe₆ octahedron]", "Te1": "1 Sn at 3.12 Å, 2 Ce at 3.16 Å and 3 K (2 at 3.49 and 1 at 3.53 Å)", "Te2": "2 Sn at 3.12 Å, 1 Ce at 3.16 Å and 3 K (1 at 3.50 and 2 at 3.53 Å)"}, "lowest_mixture_of_other_formulas": [{"formula": "KCeTe2", "space_group": "R-3m", "share_of_atoms": 0.5, "formation_energy_eV_per_atom": -1.666, "structure_is_by_analogy": true}, {"formula": "K2SnTe3", "space_group": "Cmce", "share_of_atoms": 0.375, "formation_energy_eV_per_atom": -0.839, "structure_is_from": "the Materials Project"}, {"formula": "SnTe", "space_group": "Fm-3m", "share_of_atoms": 0.125, "formation_energy_eV_per_atom": -0.283, "structure_is_from": "the Materials Project"}], "energy_above_that_mixture_meV_per_atom": 50}, "structure": {"cell": {"a": 7.938, "b": 4.507, "c": 8.514, "beta": 107.6}, "sites": [["K", "1a", 0, 0, 0], ["K", "1e", 0.5, 0.5, 0], ["Ce", "1f", 0, 0.5, 0.5], ["Sn", "1g", 0.5, 0, 0.5], ["Te", "2m", 0.2424, 0, 0.7143], ["Te", "2n", 0.2669, 0.5, 0.2895]], "relaxed_in": "r²SCAN+rVV10", "before_relaxation": {"source": "a calculated one from the Alexandria database", "space_group": "P2/m", "cell": {"a": 8.066, "b": 4.609, "c": 8.523, "beta": 107.66}, "sites": [["K", "1a", 0, 0, 0], ["K", "1e", 0.5, 0.5, 0], ["Ce", "1f", 0, 0.5, 0.5], ["Sn", "1g", 0.5, 0, 0.5], ["Te", "2m", 0.2301, 0, 0.7069], ["Te", "2n", 0.2533, 0.5, 0.2926]]}}, "notes_on_the_results": {"notes": ["Through its 6 Te, Ce shares edges with 2 Ce and 4 Sn. Through its 6 Te, Sn shares edges with 4 Ce and 2 Sn. That count leaves out K.", "Spin–orbit coupling's change in the states at the Fermi level is so large that it may come from a sharp peak in the density of states, and is then unreliable."]}, "run_times": {"relaxation_and_ground_state": ["The learned potential PET-MAD, first guess at the structure, which DFT may not use (8 atoms): 9 s on 4 vCPUs (AMD EPYC).", "r²SCAN+rVV10 single point (8 atoms, 32 k-points, spin-polarised): 35 s on 4 vCPUs (Intel Xeon).", "r²SCAN+rVV10 single point, 3 runs (light settings): from 12 s (8 atoms, 168 k-points) to 27 s (16 atoms, 90 k-points, spin-polarised) on 16 vCPUs (Intel Xeon), summing to 58 s.", "r²SCAN+rVV10 relaxation, 3 runs (8 atoms, spin-polarised): from 5.2 min (140 k-points, 7 steps) to 6.9 min (320 k-points, 5 steps) on 16 vCPUs (Intel Xeon), summing to 19 min.", "r²SCAN+rVV10 relaxation, 2 runs (16 atoms, spin-polarised, 4 steps): 30 min (168 k-points) and 38 min (160 k-points) on 32 vCPUs (Intel Xeon).", "r²SCAN+rVV10 single point, 12 runs (spin-polarised, light settings): from 29 s (8 atoms, 180 k-points) to 16 min (16 atoms, 80 k-points) on 16 vCPUs (Intel Xeon), summing to 41 min.", "r²SCAN+rVV10 single point (16 atoms, 168 k-points, spin-polarised): 10 min on 32 vCPUs (Intel Xeon).", "r²SCAN+rVV10 relaxation, 2 runs (8 atoms, 140 k-points): 16 s (2 steps) and 37 s (6 steps) on 16 vCPUs (Intel Xeon).", "r²SCAN+rVV10 relaxation, with its SCF unconverged (16 atoms, 160 k-points, spin-polarised): 14 min on 16 vCPUs (Intel Xeon).", "r²SCAN+rVV10 single point with band energies, 3 runs (8 atoms, 320 k-points, spin-polarised): from 1.8 min (bands at 71 k-points) to 3.0 min (bands at 227 k-points) on 16 vCPUs (Intel Xeon), summing to 7.4 min.", "r²SCAN+rVV10 single point with density of states (8 atoms, 72 k-points, 576-point k-mesh for the density of states, spin-polarised): 46 s on 16 vCPUs (Intel Xeon).", "r²SCAN+rVV10+SOC single point with density of states (8 atoms, 72 k-points, 576-point k-mesh for the density of states): 92 s on 16 vCPUs (Intel Xeon).", "Together these used 64 vCPU-hours."]}}